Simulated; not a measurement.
{"formula": "MoAs", "space_group": "P-6m2", "property": "optical response and colour of a metal", "method": {"name": "r²SCAN", "program": "dft", "known_error": "In our tests on 21 metals, its reflectance near 633 nm missed the measured one by 4 percentage points in the median, but by 19 to 28 in copper, TiN and AuAl₂, and in an earlier test by 38 in VN."}, "notes": ["The spectrum is that of independent particles, without local fields or spin–orbit coupling. The free electrons' damping isn't calculated, but taken as 0.1 eV. The transitions between bands are smeared by 0.1 eV, and their lifetimes, which would smooth peaks and dips, are left out.", "A reflectance is a flat surface's at normal incidence, and the colour is that of its mirror reflection in daylight. They and ε are means over polarisations. The film is free-standing and has that mean ε, and the sunlight is AM1.5G. The sphere is far smaller than the wavelength, and a value for a range is a mean over photon energy. The dip is the lowest clear local minimum from 390 to 750 nm, and its place is only rough.", "The lowest plasmon is taken as the first energy at which ε₁ rises through zero with an ε₂ under 2, or under 5 if that zero is sharp. The strongest peak of energy loss can lie far higher."], "structure": {"cell": {"a": 3.348, "c": 3.326}, "sites": [["Mo", "1a", 0, 0, 0], ["As", "1d", "1/3", "2/3", 0.5]], "relaxed_in": "r²SCAN", "starting_structure": "a calculated one from the Alexandria database"}, "values": {"unscreened_plasma_energy_of_free_electrons_eV": 5.0, "least_unscreened_plasma_energy_over_polarisations_eV": 4.72, "polarisation_of_plasmon_and_onset": "along c", "lowest_plasmon_eV": 1.03, "interband_onset_eV": 0.87, "width_of_clear_window_above_plasmon_eV": 0.0, "reflectance_percent": {"450 nm": 51, "550 nm": 46, "633 nm": 47, "650 nm": 49}, "permittivity_at_633_nm": {"ε1": 7.8, "ε2": 17}, "dip_in_reflectance": {"wavelength_nm": 600, "reflectance_percent": 44}, "interband_ε2": {"0.5 eV": 4.2, "0.75 eV": 9.7, "1 eV": 9.7, "1.25 eV": 10, "1.5 eV": 13, "2 eV": 16, "3 eV": 16, "5 eV": 18}, "colour_CIELAB": {"L*": 74, "a*": 0, "b*": -4, "C*": 4}, "sunlight_absorbed_by_an_opaque_piece_percent": 51, "daylight_through_a_10_nm_film_percent": 24, "width_of_hyperbolic_range_eV": 0.0, "absorption_of_a_small_sphere_in_water_um2_per_um3": {"400 to 700 nm": 11, "700 to 1350 nm": 6.1}, "mean_interband_ε2_from_800_to_2500_nm": 9.5}, "ground_state": {"method": "r²SCAN", "program": "dft", "energy_above_hull_meV_per_atom": 38, "magnetic_order": "none"}, "notes_on_the_results": {"notes": ["The free electrons' plasma energy is 5.00 eV (4.7 across c and 5.5 along c). The plasmon is given for light polarised along c, where the crystal conducts best. With the transitions between bands, the lowest plasmon lies at 1.03 eV, where that polarisation's ε₁ rises through zero and ε₂, with the free electrons' part, is 4.7. With such a loss a zero counts only if its width is under a fifth of its energy, and this one's width is 0.14 eV, which depends on the assumed damping. By axis, the lowest plasmons are: none under 8 eV (a zero at 1.03 eV is too damped) across c and 1.03 eV along c.", "Up to 8 eV, the mean ε₂ of the transitions between bands has local peaks of 21 at 1.8 eV, 20 at 2.7 eV, 22 at 4.7 eV and 18 at 6.1 eV. For light polarised along c, the ε₂ of the transitions between bands first reaches 1 at 0.87 eV. It is over 1 at the plasmon, so no clear window, in which it would stay under 1, opens there.", "At 633 nm, depending on the polarisation, it reflects 46% across c and 50% along c, a contrast of 4 points.", "Between 0.5 and 5 eV, a small sphere of it in water absorbs with its most prominent peak at 3.33 eV, where its cross-section for each volume is 27 μm² per μm³ and ε is 1.2 + 9.1i for the polarisation that absorbs most. The sphere's plasmon needs ε₁ near −3.5 and a small ε₂.", "From 5.18 eV to 6.16 eV, ε₁ is negative for one polarisation and positive for another, and that is the widest of several such stretches. But to count as hyperbolic it has to be larger in size than ε₂ in both, and no such range is 0.05 eV wide. Within that stretch it comes nearest at 5.68 eV, where ε is 6.7 + 13i across c and −10 + 12i along c."]}, "run_times": {"this_property": ["r²SCAN single point with independent-particle optics (2 atoms, 13×13×13 k-mesh, 32 bands, k·p interpolation between the k-points): 23 s on 4 vCPUs (AMD EPYC)."]}}